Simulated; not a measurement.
{"formula": "TaV2Te6", "space_group": "C2/m", "property": "magnetic moments under pressure", "method": {"name": "r²SCAN+rVV10, from cells of slightly less and more volume with the shape and atoms relaxed, at 0 K", "program": "dft", "known_error": "In our tests of r²SCAN on three strongly magnetic metals, the net moment's fall with pressure was within 12% of the measured one in two of them, but three times too small in YFe₂, and in 29 crystals whose d ln m/d ln V was 1 or more, another meta-GGA found no magnetic order in half, and typically differed by a factor of two in the rest."}, "notes": ["Its molecules, chains or layers are only weakly bound to one another, so the modulus, and any slope per GPa, is rough.", "The values leave out spin–orbit coupling.", "The remaining notes are on the crystal's structure and ground state.", "r²SCAN+rVV10 can give a metal moments that are too large, or that the real one lacks, and can choose the wrong order."], "structure": {"cell": {"a": 14.685, "b": 3.653, "c": 9.296, "beta": 108.41}, "sites": [["Ta", "2a", 0, 0, 0], ["V", "4i", 0.3485, 0, 0.6849], ["Te", "4i", 0.0153, 0, 0.3081], ["Te", "4i", 0.2984, 0, 0.3727], ["Te", "4i", 0.3539, 0, 0.978]], "relaxed_in": "r²SCAN+rVV10", "starting_structure": "a calculated one, made by putting other elements into a structure from the Materials Project or the Crystallography Open Database and relaxing it with the learned potential PET-OMat"}, "values": {"log_moment_slope_with_log_volume": 0.59, "hydrostatic_bulk_modulus_GPa": 32.8}, "ground_state": {"method": "r²SCAN+rVV10", "program": "dft", "energy_above_hull_meV_per_atom": 59, "magnetic_order": "antiferromagnetic"}, "notes_on_the_results": {"notes": ["With 2% less and more volume (steps of 0.02 in ln V), and the shape and atoms relaxed, in the same magnetic order, the pressure changes by +0.72 and −0.59 GPa, which is a bulk modulus of 32.8 GPa. Each 1% of volume changes a by 0.50%, b by 0.20% and c by 0.43%, and the angles too.", "The integral of the spin density's size, which is 0.55 μB per atom, changes by −1.25% when squeezed and by +1.12% when stretched, so d ln m/d ln V is 0.59."]}, "run_times": {"this_property": ["r²SCAN+rVV10 relaxation in a fixed cell, 9 runs (18 atoms, 216 k-points, spin-polarised): from 89 s (3 steps) to 2.9 min (5 steps) on 16 vCPUs (AMD EPYC), summing to 20 min."]}}